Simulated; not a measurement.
{"series": "CCHCCHCO* → CHCCHC* + CO*, on the clean faces of conductors", "what_changes": "the face", "about": "These values are gathered from the members' own records, and the series may have further members that aren't given here. A pair of members is compared in the methods that have both. The methods disagree on it if two put it in opposite orders, each by more than any stated margin, and it's otherwise too close to tell if one is within that margin. Signs are counted likewise. A percentage is null where the mean size is within the margin. Agreement between methods doesn't show that they're right.", "quantities": [{"quantity": "the reaction's energy, in eV", "methods_and_checks": ["Plane-wave PAW DFT. rev-vdW-DF2 made the structures and vibrations, from starts that learned potentials proposed, and r²SCAN+rVV10, optB88-vdW and RPBE are single points on those structures. optB88-vdW is close kin to rev-vdW-DF2, so their agreement shows little, and RPBE has no dispersion, so it binds large fragments too weakly. A star marks what is adsorbed. Each fragment is alone in its cell on a clean face, where a film that grows is crowded and rough. Energies are electronic, with no zero-point energy unless they say so. Against 9 binding energies of H, O and small molecules on Ru, Rh and Ir, derived from measurements, the mean absolute error was 0.33 eV (29% of the mean size) in rev-vdW-DF2, 0.49 (43%) in r²SCAN+rVV10, 0.33 (29%) in optB88-vdW and 0.29 (25%) in RPBE. In rev-vdW-DF2, all of them were too strong. RPBE's error is mostly that of NH₃ and two alkanes, which it binds too weakly or not at all. In rev-vdW-DF2, 7 differences between them of over 0.2 eV (0.61 on average) were 25% off, and 100% had the right sign. So rev-vdW-DF2 missed our pass mark (0.2 eV and 25%, with differences under 50% off and 85% right in sign). Trends between faces are barely tested. No measured case had a halogen, a precursor or a large ligand, or was on Mo or a compound."], "members": [{"member": "Co(0001)", "note": "CCHCCHCO* changes the cell's moment by -3.8 μB in rev-vdW-DF2, but by -1.6 in r²SCAN+rVV10, so their magnetic states may differ.", "rev-vdW-DF2": -0.64, "r²SCAN+rVV10": -0.57, "optB88-vdW": -0.59, "RPBE": -0.76}, {"member": "Ir(111)", "rev-vdW-DF2": -0.67, "r²SCAN+rVV10": -0.83, "optB88-vdW": -0.64, "RPBE": -0.75}, {"member": "Ni(111)", "rev-vdW-DF2": -0.75, "r²SCAN+rVV10": -0.5, "optB88-vdW": -0.69, "RPBE": -0.86}, {"member": "Rh(111)", "rev-vdW-DF2": -0.57, "r²SCAN+rVV10": -0.59, "optB88-vdW": -0.54, "RPBE": -0.74}, {"member": "Ru(0001)", "rev-vdW-DF2": -0.39, "r²SCAN+rVV10": -0.45, "optB88-vdW": -0.43, "RPBE": -0.72}], "agreement": {"margin": 0.05, "all methods but RPBE": {"on_each_member's_sign": {"agree": 5, "disagree": 0}, "on_each_pair's_order": {"agree": 4, "disagree": 3, "too_close_to_tell": 3}}, "all methods": {"on_each_member's_sign": {"agree": 5, "disagree": 0}, "on_each_pair's_order": {"agree": 0, "disagree": 3, "too_close_to_tell": 7}}, "r²SCAN+rVV10 against rev-vdW-DF2": {"on_each_member's_sign": {"agree": 5, "disagree": 0}, "on_each_pair's_order": {"agree": 4, "disagree": 3, "too_close_to_tell": 3}, "mean_difference": 0.016, "mean_absolute_difference_as_percent_of_the_mean_size": 18.5, "mean_absolute_difference_in_changes_between_members_as_percent_of_their_mean_size": 115.9}, "optB88-vdW against rev-vdW-DF2": {"on_each_member's_sign": {"agree": 5, "disagree": 0}, "on_each_pair's_order": {"agree": 7, "disagree": 0, "too_close_to_tell": 3}, "mean_difference": 0.026, "mean_absolute_difference_as_percent_of_the_mean_size": 7.0, "mean_absolute_difference_in_changes_between_members_as_percent_of_their_mean_size": 26.8}, "RPBE against rev-vdW-DF2": {"on_each_member's_sign": {"agree": 5, "disagree": 0}, "on_each_pair's_order": {"agree": 4, "disagree": 0, "too_close_to_tell": 6}, "mean_difference": -0.162, "mean_absolute_difference_as_percent_of_the_mean_size": 26.8, "mean_absolute_difference_in_changes_between_members_as_percent_of_their_mean_size": 68.3}}}, {"quantity": "the barrier, as the rise from the reactants to the highest of them, the top and the products, in eV", "methods_and_checks": ["Plane-wave PAW DFT. rev-vdW-DF2 made the structures and vibrations, from starts that learned potentials proposed, and r²SCAN+rVV10, optB88-vdW and RPBE are single points on those structures. optB88-vdW is close kin to rev-vdW-DF2, so their agreement shows little, and RPBE has no dispersion, so it binds large fragments too weakly. A star marks what is adsorbed. Each fragment is alone in its cell on a clean face, where a film that grows is crowded and rough. Energies are electronic, with no zero-point energy unless they say so. Against 15 barriers of small molecules on Ru, Rh, Ir and NiAl, derived from measurements (three are those of functionals that match molecular beams, one of them RPBE), the mean absolute error was 0.41 eV (46% of the mean size) in rev-vdW-DF2, 0.50 (55%) in r²SCAN+rVV10, 0.35 (39%) in optB88-vdW and 0.16 (18%) in RPBE. On average rev-vdW-DF2 put the 7 from the gas 0.56 eV (77%) too low, the 5 splittings on the surface 0.29 eV (31%) too low and the 3 recombinations 0.28 eV (22%) too high. In rev-vdW-DF2, 29 differences between them of over 0.2 eV (0.87 on average) were 58% off, and 86% had the right sign. So rev-vdW-DF2 missed our pass mark (0.2 eV and 25%, with differences under 50% off and 85% right in sign). RPBE met it. Trends between faces are barely tested. No measured case had a halogen, a precursor or a large ligand, or was on Mo or a silicide."], "members": [{"member": "Co(0001)", "note": "CCHCCHCO* changes the cell's moment by -3.8 μB in rev-vdW-DF2, but by -1.6 in r²SCAN+rVV10, so their magnetic states may differ.", "rev-vdW-DF2": 0.58, "r²SCAN+rVV10": 0.69, "optB88-vdW": 0.6, "RPBE": 0.37}, {"member": "Ir(111)", "rev-vdW-DF2": 0.72, "r²SCAN+rVV10": 0.75, "optB88-vdW": 0.72, "RPBE": 0.74}, {"member": "Ni(111)", "rev-vdW-DF2": 0.69, "r²SCAN+rVV10": 0.92, "optB88-vdW": 0.78, "RPBE": 0.63}, {"member": "Rh(111)", "rev-vdW-DF2": 0.84, "r²SCAN+rVV10": 0.93, "optB88-vdW": 0.77, "RPBE": 0.61}, {"member": "Ru(0001)", "rev-vdW-DF2": 0.94, "r²SCAN+rVV10": 0.99, "optB88-vdW": 0.92, "RPBE": 0.68}], "agreement": {"margin": 0.05, "all methods but RPBE": {"on_each_member's_sign": {"agree": 5, "disagree": 0}, "on_each_pair's_order": {"agree": 7, "disagree": 0, "too_close_to_tell": 3}}, "all methods": {"on_each_member's_sign": {"agree": 5, "disagree": 0}, "on_each_pair's_order": {"agree": 5, "disagree": 3, "too_close_to_tell": 2}}, "r²SCAN+rVV10 against rev-vdW-DF2": {"on_each_member's_sign": {"agree": 5, "disagree": 0}, "on_each_pair's_order": {"agree": 8, "disagree": 0, "too_close_to_tell": 2}, "mean_difference": 0.102, "mean_absolute_difference_as_percent_of_the_mean_size": 13.5, "mean_absolute_difference_in_changes_between_members_as_percent_of_their_mean_size": 52.9}, "optB88-vdW against rev-vdW-DF2": {"on_each_member's_sign": {"agree": 5, "disagree": 0}, "on_each_pair's_order": {"agree": 7, "disagree": 0, "too_close_to_tell": 3}, "mean_difference": 0.004, "mean_absolute_difference_as_percent_of_the_mean_size": 5.3, "mean_absolute_difference_in_changes_between_members_as_percent_of_their_mean_size": 41.4}, "RPBE against rev-vdW-DF2": {"on_each_member's_sign": {"agree": 5, "disagree": 0}, "on_each_pair's_order": {"agree": 5, "disagree": 2, "too_close_to_tell": 3}, "mean_difference": -0.148, "mean_absolute_difference_as_percent_of_the_mean_size": 20.7, "mean_absolute_difference_in_changes_between_members_as_percent_of_their_mean_size": 83.9}}}]}